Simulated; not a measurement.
{"material": "amorphous BeGeO₃ on GaN", "family": "amorphous insulators on GaN and silicon carbide", "design": {"channel": "GaN", "host": "Be", "guest": "Ge", "share": 0.5, "nitrogen": 0}, "what": "one periodic stack of amorphous BeGeO₃ and GaN(0001), with two interfaces", "formula": "Be27Ga120Ge27H18N120O90", "method": "Quenched from the melt with the learned potential PET-MAD, and partly relaxed in r²SCAN with the channel's inner planes held. The barriers use this stack's line-up, HSE06 edges for the channel, and dielectric-dependent PBE0 edges for the vibrating glass. The channel is two mirrored halves, whose backs are capped with hydrogen and face each other across a gap.", "check_against_measurements": {"summary": "Barriers for holes were compared with 18 photoemission values from three groups, mostly of simple oxides on GaN. A change of insulator within one group's values was 0.63 eV off, against 1.03 eV for predicting no change, but among the metal oxides alone it was hardly better than predicting no change. Barriers for electrons failed the same check (1.6 eV off, no better than no change), and oxynitrides, the interface's own dipole and the other properties are unchecked.", "properties": {"barrier for holes": {"bar": "missed, with an error in a change of 0.63 eV, where 0.5 was allowed and predicting no change gives 1.03", "least_change_taken_as_resolved": "0.65 eV"}}, "failed": {"barrier for electrons": "an error in a change of 1.63 eV, against a bar of 0.50 and 1.60 for predicting no change"}}, "known_limit": "Against 12 measured cases on GaN and SiC, ten of this method's conduction edges were within about 0.8 eV, as often high as low. MgO's was about 3 eV too low, and that of an oxide of Al and Ti 1.5 eV too high. So a change in the barrier for electrons between insulators was no better than predicting none.", "caveats": ["By our own rule, a cell is partly crystallised if its cations' strongest Bragg peak is over half a perfect crystal's. Glassy ones have 0.15 to 0.4 of it, and some lie between.", "The hybrid's gaps of these glasses can miss those of real films by about 2 eV either way. Silica's is 9.9 eV against a measured 8.9 (Afanas'ev and Stesmans, 2000), and MgO's barriers on GaN are 2.3 eV for holes and 0.1 for electrons, against a measured 1.2 and 2.8 (Supardan and colleagues, 2019)."], "quench_ps": 13.8, "partly_crystallised": false, "strongest_bragg_peak_of_the_cations": 0.227, "barriers_ev": {"electrons": 1.752, "holes": 1.931}, "r2scan_gap_at_one_k_point_ev": 1.907, "largest_force_left_ev_angstrom": 0.109, "structure_from_learned_potential": {"lattice_angstrom": [[9.567, 5.524, 0.0], [-9.567, 5.524, 0.0], [0.0, 0.0, 47.696]], "sites_fractional": [["Ga", 0.0008, 0.4999, 0.5877], ["Ga", 0.165, 0.828, 0.5878], ["Ga", 0.0064, 0.0019, 0.5895], ["Ga", 0.1692, 0.3326, 0.586], ["Ga", 0.3377, 0.6683, 0.5909], ["Ga", 0.3368, 0.1661, 0.5869], ["Ga", 0.5011, 0.5022, 0.5869], ["Ga", 0.6711, 0.8393, 0.5877], ["Ga", 0.5063, 0.0051, 0.5901], ["Ga", 0.666, 0.3368, 0.5898], ["Ga", 0.8312, 0.6633, 0.5895], ["Ga", 0.8347, 0.1688, 0.5859], ["N", 0.1715, 0.664, 0.575], ["N", 0.3352, 0.9963, 0.5754], ["N", 0.1704, 0.1653, 0.5742], ["N", 0.3348, 0.5036, 0.575], ["N", 0.5008, 0.836, 0.5757], ["N", 0.4997, 0.335, 0.5741], ["N", 0.6691, 0.6714, 0.5746], ["N", 0.8399, 0.0023, 0.575], ["N", 0.6684, 0.1716, 0.5745], ["N", 0.8334, 0.4989, 0.5749], ["N", 0.9986, 0.8311, 0.5757], ["N", 0.0017, 0.3335, 0.5734], ["Ga", 0.1678, 0.6659, 0.5341], ["Ga", 0.334, 0.999, 0.5342], ["Ga", 0.1669, 0.1659, 0.5336], ["Ga", 0.3338, 0.5014, 0.534], ["Ga", 0.4994, 0.8336, 0.5345], ["Ga", 0.5003, 0.3336, 0.5336], ["Ga", 0.6677, 0.6676, 0.5339], ["Ga", 0.8346, 1.0, 0.5339], ["Ga", 0.6663, 0.1676, 0.534], ["Ga", 0.8329, 0.4994, 0.5342], ["Ga", 0.9993, 0.8326, 0.5345], ["Ga", 1.0, 0.3337, 0.5332], ["N", 0.0, 0.5, 0.5204], ["N", 0.1667, 0.8333, 0.5204], ["N", 0.0, 0.0, 0.5204], ["N", 0.1667, 0.3333, 0.5204], ["N", 0.3333, 0.6667, 0.5204], ["N", 0.3333, 0.1667, 0.5204], ["N", 0.5, 0.5, 0.5204], ["N", 0.6667, 0.8333, 0.5204], ["N", 0.5, 0.0, 0.5204], ["N", 0.6667, 0.3333, 0.5204], ["N", 0.8333, 0.6667, 0.5204], ["N", 0.8333, 0.1667, 0.5204], ["Ga", 0.0, 0.5, 0.4794], ["Ga", 0.1667, 0.8333, 0.4794], ["Ga", 0.0, 0.0, 0.4794], ["Ga", 0.1667, 0.3333, 0.4794], ["Ga", 0.3333, 0.6667, 0.4794], ["Ga", 0.3333, 0.1667, 0.4794], ["Ga", 0.5, 0.5, 0.4794], ["Ga", 0.6667, 0.8333, 0.4794], ["Ga", 0.5, 0.0, 0.4794], ["Ga", 0.6667, 0.3333, 0.4794], ["Ga", 0.8333, 0.6667, 0.4794], ["Ga", 0.8333, 0.1667, 0.4794], ["N", 0.1667, 0.6667, 0.4659], ["N", 0.3333, 1.0, 0.4659], ["N", 0.1667, 0.1667, 0.4659], ["N", 0.3333, 0.5, 0.4659], ["N", 0.5, 0.8333, 0.4659], ["N", 0.5, 0.3333, 0.4659], ["N", 0.6667, 0.6667, 0.4659], ["N", 0.8333, 1.0, 0.4659], ["N", 0.6667, 0.1667, 0.4659], ["N", 0.8333, 0.5, 0.4659], ["N", 0.0, 0.8333, 0.4659], ["N", 1.0, 0.3333, 0.4659], ["Ga", 0.1667, 0.6667, 0.4249], ["Ga", 0.3333, 1.0, 0.4249], ["Ga", 0.1667, 0.1667, 0.4249], ["Ga", 0.3333, 0.5, 0.4249], ["Ga", 0.5, 0.8333, 0.4249], ["Ga", 0.5, 0.3333, 0.4249], ["Ga", 0.6667, 0.6667, 0.4249], ["Ga", 0.8333, 1.0, 0.4249], ["Ga", 0.6667, 0.1667, 0.4249], ["Ga", 0.8333, 0.5, 0.4249], ["Ga", 0.0, 0.8333, 0.4249], ["Ga", 1.0, 0.3333, 0.4249], ["N", 0.0, 0.5, 0.4115], ["N", 0.1667, 0.8333, 0.4115], ["N", 0.0, 0.0, 0.4115], ["N", 0.1667, 0.3333, 0.4115], ["N", 0.3333, 0.6667, 0.4115], ["N", 0.3333, 0.1667, 0.4115], ["N", 0.5, 0.5, 0.4115], ["N", 0.6667, 0.8333, 0.4115], ["N", 0.5, 0.0, 0.4115], ["N", 0.6667, 0.3333, 0.4115], ["N", 0.8333, 0.6667, 0.4115], ["N", 0.8333, 0.1667, 0.4115], ["Ga", 0.0, 0.5, 0.3704], ["Ga", 0.1667, 0.8333, 0.3704], ["Ga", 0.0, 0.0, 0.3704], ["Ga", 0.1667, 0.3333, 0.3704], ["Ga", 0.3333, 0.6667, 0.3704], ["Ga", 0.3333, 0.1667, 0.3704], ["Ga", 0.5, 0.5, 0.3704], ["Ga", 0.6667, 0.8333, 0.3704], ["Ga", 0.5, 0.0, 0.3704], ["Ga", 0.6667, 0.3333, 0.3704], ["Ga", 0.8333, 0.6667, 0.3704], ["Ga", 0.8333, 0.1667, 0.3704], ["N", 0.1667, 0.6667, 0.357], ["N", 0.3333, 1.0, 0.357], ["N", 0.1667, 0.1667, 0.357], ["N", 0.3333, 0.5, 0.357], ["N", 0.5, 0.8333, 0.357], ["N", 0.5, 0.3333, 0.357], ["N", 0.6667, 0.6667, 0.357], ["N", 0.8333, 1.0, 0.357], ["N", 0.6667, 0.1667, 0.357], ["N", 0.8333, 0.5, 0.357], ["N", 0.0, 0.8333, 0.357], ["N", 1.0, 0.3333, 0.357], ["H", 0.3333, 1.0, 0.3356], ["H", 0.1667, 0.1667, 0.3356], ["H", 0.3333, 0.5, 0.3356], ["H", 0.5, 0.8333, 0.3356], ["H", 0.6667, 0.6667, 0.3356], ["H", 0.6667, 0.1667, 0.3356], ["H", 0.8333, 0.5, 0.3356], ["H", 0.0, 0.8333, 0.3356], ["H", 1.0, 0.3333, 0.3356], ["Ga", 0.0016, 0.5014, 0.999], ["Ga", 0.1696, 0.832, 0.9973], ["Ga", 0.997, 0.9997, 0.9998], ["Ga", 0.1666, 0.3355, 0.0009], ["Ga", 0.3357, 0.6711, 0.0015], ["Ga", 0.3314, 0.1654, 0.0012], ["Ga", 0.4994, 0.5024, 0.0008], ["Ga", 0.6627, 0.8364, 0.0024], ["Ga", 0.5002, 0.004, 0.0028], ["Ga", 0.6652, 0.3368, 0.0017], ["Ga", 0.8301, 0.6664, 0.0015], ["Ga", 0.8235, 0.1677, 0.9992], ["N", 0.1657, 0.667, 0.0134], ["N", 0.3286, 0.9972, 0.0137], ["N", 0.1632, 0.1673, 0.0131], ["N", 0.3336, 0.502, 0.0137], ["N", 0.4992, 0.8376, 0.0154], ["N", 0.4964, 0.3347, 0.014], ["N", 0.6637, 0.6671, 0.0147], ["N", 0.8327, 0.006, 0.0136], ["N", 0.6625, 0.1707, 0.0152], ["N", 0.8359, 0.502, 0.0132], ["N", 0.0028, 0.8322, 0.0123], ["N", 0.9974, 0.3329, 0.0121], ["Ga", 0.1663, 0.6672, 0.0541], ["Ga", 0.3319, 0.9987, 0.0545], ["Ga", 0.1658, 0.1665, 0.0543], ["Ga", 0.3338, 0.5005, 0.0547], ["Ga", 0.5, 0.8338, 0.0555], ["Ga", 0.4995, 0.3334, 0.0547], ["Ga", 0.6661, 0.6665, 0.0551], ["Ga", 0.8338, 0.0015, 0.0543], ["Ga", 0.6666, 0.167, 0.0553], ["Ga", 0.8344, 0.5004, 0.0544], ["Ga", 0.0015, 0.8334, 0.0538], ["Ga", 0.9993, 0.3332, 0.0538], ["N", 0.0, 0.5, 0.0679], ["N", 0.1667, 0.8333, 0.0679], ["N", 0.0, 0.0, 0.0679], ["N", 0.1667, 0.3333, 0.0679], ["N", 0.3333, 0.6667, 0.0679], ["N", 0.3333, 0.1667, 0.0679], ["N", 0.5, 0.5, 0.0679], ["N", 0.6667, 0.8333, 0.0679], ["N", 0.5, 0.0, 0.0679], ["N", 0.6667, 0.3333, 0.0679], ["N", 0.8333, 0.6667, 0.0679], ["N", 0.8333, 0.1667, 0.0679], ["Ga", 0.0, 0.5, 0.1089], ["Ga", 0.1667, 0.8333, 0.1089], ["Ga", 0.0, 0.0, 0.1089], ["Ga", 0.1667, 0.3333, 0.1089], ["Ga", 0.3333, 0.6667, 0.1089], ["Ga", 0.3333, 0.1667, 0.1089], ["Ga", 0.5, 0.5, 0.1089], ["Ga", 0.6667, 0.8333, 0.1089], ["Ga", 0.5, 0.0, 0.1089], ["Ga", 0.6667, 0.3333, 0.1089], ["Ga", 0.8333, 0.6667, 0.1089], ["Ga", 0.8333, 0.1667, 0.1089], ["N", 0.1667, 0.6667, 0.1223], ["N", 0.3333, 1.0, 0.1223], ["N", 0.1667, 0.1667, 0.1223], ["N", 0.3333, 0.5, 0.1223], ["N", 0.5, 0.8333, 0.1223], ["N", 0.5, 0.3333, 0.1223], ["N", 0.6667, 0.6667, 0.1223], ["N", 0.8333, 1.0, 0.1223], ["N", 0.6667, 0.1667, 0.1223], ["N", 0.8333, 0.5, 0.1223], ["N", 0.0, 0.8333, 0.1223], ["N", 1.0, 0.3333, 0.1223], ["Ga", 0.1667, 0.6667, 0.1634], ["Ga", 0.3333, 1.0, 0.1634], ["Ga", 0.1667, 0.1667, 0.1634], ["Ga", 0.3333, 0.5, 0.1634], ["Ga", 0.5, 0.8333, 0.1634], ["Ga", 0.5, 0.3333, 0.1634], ["Ga", 0.6667, 0.6667, 0.1634], ["Ga", 0.8333, 1.0, 0.1634], ["Ga", 0.6667, 0.1667, 0.1634], ["Ga", 0.8333, 0.5, 0.1634], ["Ga", 0.0, 0.8333, 0.1634], ["Ga", 1.0, 0.3333, 0.1634], ["N", 0.0, 0.5, 0.1768], ["N", 0.1667, 0.8333, 0.1768], ["N", 0.0, 0.0, 0.1768], ["N", 0.1667, 0.3333, 0.1768], ["N", 0.3333, 0.6667, 0.1768], ["N", 0.3333, 0.1667, 0.1768], ["N", 0.5, 0.5, 0.1768], ["N", 0.6667, 0.8333, 0.1768], ["N", 0.5, 0.0, 0.1768], ["N", 0.6667, 0.3333, 0.1768], ["N", 0.8333, 0.6667, 0.1768], ["N", 0.8333, 0.1667, 0.1768], ["Ga", 0.0, 0.5, 0.2178], ["Ga", 0.1667, 0.8333, 0.2178], ["Ga", 0.0, 0.0, 0.2178], ["Ga", 0.1667, 0.3333, 0.2178], ["Ga", 0.3333, 0.6667, 0.2178], ["Ga", 0.3333, 0.1667, 0.2178], ["Ga", 0.5, 0.5, 0.2178], ["Ga", 0.6667, 0.8333, 0.2178], ["Ga", 0.5, 0.0, 0.2178], ["Ga", 0.6667, 0.3333, 0.2178], ["Ga", 0.8333, 0.6667, 0.2178], ["Ga", 0.8333, 0.1667, 0.2178], ["N", 0.1667, 0.6667, 0.2312], ["N", 0.3333, 1.0, 0.2312], ["N", 0.1667, 0.1667, 0.2312], ["N", 0.3333, 0.5, 0.2312], ["N", 0.5, 0.8333, 0.2312], ["N", 0.5, 0.3333, 0.2312], ["N", 0.6667, 0.6667, 0.2312], ["N", 0.8333, 1.0, 0.2312], ["N", 0.6667, 0.1667, 0.2312], ["N", 0.8333, 0.5, 0.2312], ["N", 0.0, 0.8333, 0.2312], ["N", 1.0, 0.3333, 0.2312], ["H", 0.3333, 1.0, 0.2526], ["H", 0.1667, 0.1667, 0.2526], ["H", 0.3333, 0.5, 0.2526], ["H", 0.5, 0.8333, 0.2526], ["H", 0.6667, 0.6667, 0.2526], ["H", 0.6667, 0.1667, 0.2526], ["H", 0.8333, 0.5, 0.2526], ["H", 0.0, 0.8333, 0.2526], ["H", 1.0, 0.3333, 0.2526], ["O", 0.092, 0.3561, 0.8178], ["O", 0.7889, 0.1991, 0.9631], ["O", 0.3455, 0.9541, 0.7111], ["Be", 0.4524, 0.1829, 0.7783], ["Be", 0.6158, 0.277, 0.6864], ["O", 0.6978, 0.0797, 0.9107], ["Ge", 0.1414, 0.1782, 0.7052], ["O", 0.2335, 0.1996, 0.674], ["O", 0.1473, 0.3123, 0.6239], ["Ge", 0.6953, 0.9737, 0.8032], ["O", 0.4827, 0.1529, 0.6723], ["O", 0.1494, 0.777, 0.6245], ["O", 0.8363, 0.9582, 0.7441], ["O", 0.8155, 0.686, 0.8684], ["O", 0.6076, 0.2351, 0.7233], ["O", 0.1318, 0.0489, 0.7282], ["O", 0.4453, 0.567, 0.7564], ["Be", 0.6014, 0.9291, 0.6913], ["Be", 0.7076, 0.3986, 0.8982], ["Ge", 0.3489, 0.4217, 0.9394], ["Ge", 0.9175, 0.6439, 0.8111], ["Ge", 0.8515, 0.598, 0.7448], ["O", 0.423, 0.8587, 0.9129], ["O", 0.2565, 0.3385, 0.784], ["O", 0.1346, 0.4957, 0.7644], ["O", 0.9473, 0.6228, 0.7763], ["Be", 0.7402, 0.5552, 0.8511], ["O", 0.0958, 0.1015, 0.818], ["Ge", 0.2493, 0.4648, 0.8367], ["Be", 0.1666, 0.8289, 0.8392], ["Ge", 0.2707, 0.2355, 0.813], ["Ge", 0.8057, 0.8274, 0.9515], ["O", 0.9676, 0.9596, 0.9624], ["Ge", 0.6525, 0.5186, 0.6454], ["O", 0.2413, 0.7408, 0.6768], ["Ge", 0.3793, 0.8439, 0.9475], ["Ge", 0.4632, 0.6734, 0.7855], ["O", 0.0349, 0.0029, 0.628], ["O", 0.6557, 0.3539, 0.9632], ["Ge", 0.1888, 0.0789, 0.6464], ["Ge", 0.4563, 0.9524, 0.8448], ["O", 0.7922, 0.8106, 0.9155], ["O", 0.7814, 0.3374, 0.9165], ["Ge", 0.4986, 0.0464, 0.7328], ["Ge", 0.829, 0.6835, 0.9035], ["Be", 0.5945, 0.3462, 0.7496], ["O", 0.5882, 0.9642, 0.722], ["Ge", 0.5532, 0.7132, 0.6458], ["O", 0.841, 0.1701, 0.6256], ["O", 0.0037, 0.2879, 0.9208], ["O", 0.7853, 0.6551, 0.9631], ["O", 0.4378, 0.0749, 0.8642], ["Be", 0.0825, 0.6706, 0.9373], ["O", 0.6781, 0.4405, 0.6763], ["O", 0.6182, 0.2793, 0.7765], ["Be", 0.0452, 0.9472, 0.8073], ["Ge", 0.8509, 0.2367, 0.9013], ["O", 0.6157, 0.333, 0.6273], ["O", 0.9633, 0.1036, 0.6983], ["O", 0.6659, 0.8373, 0.9644], ["Ge", 0.1036, 0.7516, 0.6588], ["Ge", 0.9754, 0.9198, 0.7439], ["O", 0.7176, 0.0955, 0.7744], ["O", 0.9998, 0.9037, 0.7784], ["O", 0.7895, 0.3154, 0.6863], ["O", 0.6363, 0.8025, 0.7918], ["O", 0.7671, 0.2597, 0.8186], ["O", 0.7294, 0.417, 0.8659], ["O", 0.2973, 0.1417, 0.9639], ["Be", 0.2541, 0.7862, 0.7091], ["Be", 0.0585, 0.5297, 0.7401], ["O", 0.0001, 0.736, 0.9177], ["O", 0.6663, 0.8705, 0.6265], ["O", 0.5421, 0.9806, 0.8114], ["O", 0.9735, 0.5477, 0.8331], ["O", 0.9233, 0.7595, 0.7275], ["Be", 0.7878, 0.3226, 0.7204], ["O", 0.4988, 0.011, 0.9635], ["O", 0.2407, 0.0093, 0.9086], ["Be", 0.249, 0.5912, 0.8946], ["O", 0.1915, 0.9445, 0.6685], ["O", 0.9951, 0.4691, 0.6257], ["O", 0.9596, 0.6248, 0.6751], ["O", 0.3136, 0.3472, 0.8421], ["O", 0.5515, 0.052, 0.6278], ["O", 0.6354, 0.6491, 0.6673], ["O", 0.3401, 0.2961, 0.9166], ["Be", 0.2423, 0.6534, 0.7588], ["O", 0.0303, 0.5231, 0.9598], ["O", 0.2379, 0.5529, 0.8649], ["Ge", 0.8691, 0.1915, 0.6881], ["Be", 0.3956, 0.9043, 0.791], ["Ge", 0.1109, 0.453, 0.9362], ["Be", 0.7011, 0.2268, 0.7905], ["Be", 0.5634, 0.9502, 0.8963], ["O", 0.3775, 0.6794, 0.6311], ["O", 0.3696, 0.1627, 0.8056], ["O", 0.1369, 0.6006, 0.9145], ["O", 0.0381, 0.8166, 0.8234], ["O", 0.744, 0.5711, 0.8196], ["O", 0.2326, 0.3388, 0.7236], ["O", 0.1961, 0.3791, 0.9617], ["O", 0.0191, 0.3272, 0.6721], ["Ge", 0.0063, 0.3247, 0.6358], ["Be", 0.303, 0.9982, 0.8793], ["O", 0.387, 0.5981, 0.817], ["O", 0.4221, 0.0239, 0.7665], ["O", 0.3716, 0.7622, 0.7753], ["O", 0.8567, 0.2258, 0.7259], ["O", 0.719, 0.0476, 0.6727], ["Ge", 0.8601, 0.1197, 0.753], ["Be", 0.1209, 0.8538, 0.9], ["O", 0.2016, 0.81, 0.9571], ["O", 0.8455, 0.0445, 0.8214], ["O", 0.5523, 0.9047, 0.8655], ["O", 0.1772, 0.855, 0.8708], ["O", 0.5177, 0.1863, 0.9214], ["Be", 0.1131, 0.3697, 0.7836], ["Be", 0.8356, 0.476, 0.6762], ["Ge", 0.3501, 0.3828, 0.7519], ["O", 0.8075, 0.6264, 0.6269], ["O", 0.9947, 0.2107, 0.7768], ["Be", 0.991, 0.1649, 0.8111], ["O", 0.1825, 0.6804, 0.7321], ["O", 0.4275, 0.2801, 0.752], ["O", 0.3422, 0.1416, 0.6259], ["O", 0.2914, 0.5134, 0.9187], ["Be", 0.6647, 0.498, 0.9495], ["O", 0.6755, 0.5037, 0.7434], ["Be", 0.358, 0.7428, 0.6593], ["Ge", 0.8446, 0.3794, 0.8442], ["Ge", 0.6583, 0.2057, 0.9433], ["O", 0.5141, 0.5306, 0.6253], ["Be", 0.6887, 0.0403, 0.6386], ["O", 0.5019, 0.4876, 0.9601], ["Be", 0.3476, 0.0276, 0.6832], ["Ge", 0.3488, 0.1519, 0.9298], ["O", 0.9031, 0.4765, 0.7311], ["O", 0.5005, 0.7963, 0.674], ["Be", 0.5078, 0.1722, 0.639], ["O", 0.3022, 0.8615, 0.8229], ["O", 0.6983, 0.5142, 0.9163], ["O", 0.3651, 0.6961, 0.9638], ["O", 0.9071, 0.3002, 0.8679]]}, "structure_after_r2scan": {"lattice_angstrom": [[9.567, 5.524, 0.0], [-9.567, 5.524, 0.0], [0.0, 0.0, 47.696]], "sites_fractional": [["Ga", 0.0009, 0.4998, 0.5876], ["Ga", 0.1647, 0.8277, 0.5876], ["Ga", 0.0062, 0.0015, 0.5892], ["Ga", 0.1689, 0.3324, 0.586], ["Ga", 0.3375, 0.6681, 0.5906], ["Ga", 0.3362, 0.1659, 0.5869], ["Ga", 0.501, 0.5017, 0.5869], ["Ga", 0.6708, 0.8389, 0.5875], ["Ga", 0.5058, 0.0046, 0.5898], ["Ga", 0.6659, 0.3362, 0.5897], ["Ga", 0.831, 0.6629, 0.5893], ["Ga", 0.8345, 0.1685, 0.5858], ["N", 0.1714, 0.6639, 0.5749], ["N", 0.3348, 0.9964, 0.5754], ["N", 0.1702, 0.1655, 0.5741], ["N", 0.3349, 0.5032, 0.575], ["N", 0.5008, 0.8358, 0.5755], ["N", 0.4996, 0.3347, 0.5741], ["N", 0.6689, 0.6711, 0.5746], ["N", 0.8397, 0.0022, 0.575], ["N", 0.6684, 0.1713, 0.5744], ["N", 0.8335, 0.4985, 0.5748], ["N", 0.9985, 0.8308, 0.5755], ["N", 0.0016, 0.3331, 0.5733], ["Ga", 0.1679, 0.6659, 0.5341], ["Ga", 0.3339, 0.9991, 0.5342], ["Ga", 0.167, 0.1661, 0.5336], ["Ga", 0.3337, 0.5014, 0.534], ["Ga", 0.4993, 0.8336, 0.5345], ["Ga", 0.5003, 0.3336, 0.5337], ["Ga", 0.6677, 0.6677, 0.5339], ["Ga", 0.8346, 0.0, 0.5339], ["Ga", 0.6664, 0.1677, 0.5339], ["Ga", 0.8329, 0.4994, 0.5342], ["Ga", 0.9992, 0.8326, 0.5344], ["Ga", 0.0, 0.3336, 0.5332], ["N", 0.0, 0.5, 0.5204], ["N", 0.1667, 0.8333, 0.5204], ["N", 0.0, 0.0, 0.5204], ["N", 0.1667, 0.3333, 0.5204], ["N", 0.3333, 0.6667, 0.5204], ["N", 0.3333, 0.1667, 0.5204], ["N", 0.5, 0.5, 0.5204], ["N", 0.6667, 0.8333, 0.5204], ["N", 0.5, 0.0, 0.5204], ["N", 0.6667, 0.3333, 0.5204], ["N", 0.8333, 0.6667, 0.5204], ["N", 0.8333, 0.1667, 0.5204], ["Ga", 0.0, 0.5, 0.4794], ["Ga", 0.1667, 0.8333, 0.4794], ["Ga", 0.0, 0.0, 0.4794], ["Ga", 0.1667, 0.3333, 0.4794], ["Ga", 0.3333, 0.6667, 0.4794], ["Ga", 0.3333, 0.1667, 0.4794], ["Ga", 0.5, 0.5, 0.4794], ["Ga", 0.6667, 0.8333, 0.4794], ["Ga", 0.5, 0.0, 0.4794], ["Ga", 0.6667, 0.3333, 0.4794], ["Ga", 0.8333, 0.6667, 0.4794], ["Ga", 0.8333, 0.1667, 0.4794], ["N", 0.1667, 0.6667, 0.4659], ["N", 0.3333, 1.0, 0.4659], ["N", 0.1667, 0.1667, 0.4659], ["N", 0.3333, 0.5, 0.4659], ["N", 0.5, 0.8333, 0.4659], ["N", 0.5, 0.3333, 0.4659], ["N", 0.6667, 0.6667, 0.4659], ["N", 0.8333, 1.0, 0.4659], ["N", 0.6667, 0.1667, 0.4659], ["N", 0.8333, 0.5, 0.4659], ["N", 0.0, 0.8333, 0.4659], ["N", 1.0, 0.3333, 0.4659], ["Ga", 0.1667, 0.6667, 0.4249], ["Ga", 0.3333, 1.0, 0.4249], ["Ga", 0.1667, 0.1667, 0.4249], ["Ga", 0.3333, 0.5, 0.4249], ["Ga", 0.5, 0.8333, 0.4249], ["Ga", 0.5, 0.3333, 0.4249], ["Ga", 0.6667, 0.6667, 0.4249], ["Ga", 0.8333, 1.0, 0.4249], ["Ga", 0.6667, 0.1667, 0.4249], ["Ga", 0.8333, 0.5, 0.4249], ["Ga", 0.0, 0.8333, 0.4249], ["Ga", 1.0, 0.3333, 0.4249], ["N", 0.0, 0.5, 0.4115], ["N", 0.1667, 0.8333, 0.4115], ["N", 0.0, 0.0, 0.4115], ["N", 0.1667, 0.3333, 0.4115], ["N", 0.3333, 0.6667, 0.4115], ["N", 0.3333, 0.1667, 0.4115], ["N", 0.5, 0.5, 0.4115], ["N", 0.6667, 0.8333, 0.4115], ["N", 0.5, 0.0, 0.4115], ["N", 0.6667, 0.3333, 0.4115], ["N", 0.8333, 0.6667, 0.4115], ["N", 0.8333, 0.1667, 0.4115], ["Ga", 0.0, 0.5, 0.3704], ["Ga", 0.1667, 0.8333, 0.3704], ["Ga", 0.0, 0.0, 0.3704], ["Ga", 0.1667, 0.3333, 0.3704], ["Ga", 0.3333, 0.6667, 0.3704], ["Ga", 0.3333, 0.1667, 0.3704], ["Ga", 0.5, 0.5, 0.3704], ["Ga", 0.6667, 0.8333, 0.3704], ["Ga", 0.5, 0.0, 0.3704], ["Ga", 0.6667, 0.3333, 0.3704], ["Ga", 0.8333, 0.6667, 0.3704], ["Ga", 0.8333, 0.1667, 0.3704], ["N", 0.1667, 0.6667, 0.357], ["N", 0.3333, 1.0, 0.357], ["N", 0.1667, 0.1667, 0.357], ["N", 0.3333, 0.5, 0.357], ["N", 0.5, 0.8333, 0.357], ["N", 0.5, 0.3333, 0.357], ["N", 0.6667, 0.6667, 0.357], ["N", 0.8333, 1.0, 0.357], ["N", 0.6667, 0.1667, 0.357], ["N", 0.8333, 0.5, 0.357], ["N", 0.0, 0.8333, 0.357], ["N", 1.0, 0.3333, 0.357], ["H", 0.3333, 1.0, 0.3356], ["H", 0.1667, 0.1667, 0.3356], ["H", 0.3333, 0.5, 0.3356], ["H", 0.5, 0.8333, 0.3356], ["H", 0.6667, 0.6667, 0.3356], ["H", 0.6667, 0.1667, 0.3356], ["H", 0.8333, 0.5, 0.3356], ["H", 0.0, 0.8333, 0.3356], ["H", 1.0, 0.3333, 0.3356], ["Ga", 0.0021, 0.5004, 0.9988], ["Ga", 0.1703, 0.8308, 0.997], ["Ga", 0.9972, 0.9983, 0.9993], ["Ga", 0.167, 0.3344, 0.0008], ["Ga", 0.3359, 0.6693, 0.0013], ["Ga", 0.3312, 0.164, 0.0009], ["Ga", 0.4998, 0.5017, 0.0003], ["Ga", 0.663, 0.8355, 0.0019], ["Ga", 0.5002, 0.0024, 0.0025], ["Ga", 0.6651, 0.3358, 0.0016], ["Ga", 0.8306, 0.6653, 0.0013], ["Ga", 0.8239, 0.167, 0.9991], ["N", 0.1663, 0.6662, 0.0133], ["N", 0.3288, 0.9963, 0.0135], ["N", 0.1633, 0.1659, 0.0129], ["N", 0.3342, 0.5009, 0.0136], ["N", 0.4997, 0.8364, 0.0152], ["N", 0.4965, 0.3338, 0.0138], ["N", 0.6643, 0.6663, 0.0145], ["N", 0.8331, 0.005, 0.0134], ["N", 0.6627, 0.1699, 0.015], ["N", 0.8362, 0.501, 0.0131], ["N", 0.0032, 0.8313, 0.0121], ["N", 0.998, 0.3322, 0.0121], ["Ga", 0.1664, 0.6672, 0.0541], ["Ga", 0.3319, 0.9986, 0.0544], ["Ga", 0.1657, 0.1663, 0.0542], ["Ga", 0.3339, 0.5004, 0.0546], ["Ga", 0.5002, 0.8337, 0.0553], ["Ga", 0.4994, 0.3334, 0.0546], ["Ga", 0.666, 0.6664, 0.0549], ["Ga", 0.8338, 0.0014, 0.0542], ["Ga", 0.6664, 0.1669, 0.0552], ["Ga", 0.8345, 0.5004, 0.0544], ["Ga", 0.0015, 0.8332, 0.0537], ["Ga", 0.9993, 0.3331, 0.0538], ["N", 0.0, 0.5, 0.0679], ["N", 0.1667, 0.8333, 0.0679], ["N", 0.0, 0.0, 0.0679], ["N", 0.1667, 0.3333, 0.0679], ["N", 0.3333, 0.6667, 0.0679], ["N", 0.3333, 0.1667, 0.0679], ["N", 0.5, 0.5, 0.0679], ["N", 0.6667, 0.8333, 0.0679], ["N", 0.5, 0.0, 0.0679], ["N", 0.6667, 0.3333, 0.0679], ["N", 0.8333, 0.6667, 0.0679], ["N", 0.8333, 0.1667, 0.0679], ["Ga", 0.0, 0.5, 0.1089], ["Ga", 0.1667, 0.8333, 0.1089], ["Ga", 0.0, 0.0, 0.1089], ["Ga", 0.1667, 0.3333, 0.1089], ["Ga", 0.3333, 0.6667, 0.1089], ["Ga", 0.3333, 0.1667, 0.1089], ["Ga", 0.5, 0.5, 0.1089], ["Ga", 0.6667, 0.8333, 0.1089], ["Ga", 0.5, 0.0, 0.1089], ["Ga", 0.6667, 0.3333, 0.1089], ["Ga", 0.8333, 0.6667, 0.1089], ["Ga", 0.8333, 0.1667, 0.1089], ["N", 0.1667, 0.6667, 0.1223], ["N", 0.3333, 1.0, 0.1223], ["N", 0.1667, 0.1667, 0.1223], ["N", 0.3333, 0.5, 0.1223], ["N", 0.5, 0.8333, 0.1223], ["N", 0.5, 0.3333, 0.1223], ["N", 0.6667, 0.6667, 0.1223], ["N", 0.8333, 1.0, 0.1223], ["N", 0.6667, 0.1667, 0.1223], ["N", 0.8333, 0.5, 0.1223], ["N", 0.0, 0.8333, 0.1223], ["N", 1.0, 0.3333, 0.1223], ["Ga", 0.1667, 0.6667, 0.1634], ["Ga", 0.3333, 1.0, 0.1634], ["Ga", 0.1667, 0.1667, 0.1634], ["Ga", 0.3333, 0.5, 0.1634], ["Ga", 0.5, 0.8333, 0.1634], ["Ga", 0.5, 0.3333, 0.1634], ["Ga", 0.6667, 0.6667, 0.1634], ["Ga", 0.8333, 1.0, 0.1634], ["Ga", 0.6667, 0.1667, 0.1634], ["Ga", 0.8333, 0.5, 0.1634], ["Ga", 0.0, 0.8333, 0.1634], ["Ga", 1.0, 0.3333, 0.1634], ["N", 0.0, 0.5, 0.1768], ["N", 0.1667, 0.8333, 0.1768], ["N", 0.0, 0.0, 0.1768], ["N", 0.1667, 0.3333, 0.1768], ["N", 0.3333, 0.6667, 0.1768], ["N", 0.3333, 0.1667, 0.1768], ["N", 0.5, 0.5, 0.1768], ["N", 0.6667, 0.8333, 0.1768], ["N", 0.5, 0.0, 0.1768], ["N", 0.6667, 0.3333, 0.1768], ["N", 0.8333, 0.6667, 0.1768], ["N", 0.8333, 0.1667, 0.1768], ["Ga", 0.0, 0.5, 0.2178], ["Ga", 0.1667, 0.8333, 0.2178], ["Ga", 0.0, 0.0, 0.2178], ["Ga", 0.1667, 0.3333, 0.2178], ["Ga", 0.3333, 0.6667, 0.2178], ["Ga", 0.3333, 0.1667, 0.2178], ["Ga", 0.5, 0.5, 0.2178], ["Ga", 0.6667, 0.8333, 0.2178], ["Ga", 0.5, 0.0, 0.2178], ["Ga", 0.6667, 0.3333, 0.2178], ["Ga", 0.8333, 0.6667, 0.2178], ["Ga", 0.8333, 0.1667, 0.2178], ["N", 0.1667, 0.6667, 0.2312], ["N", 0.3333, 1.0, 0.2312], ["N", 0.1667, 0.1667, 0.2312], ["N", 0.3333, 0.5, 0.2312], ["N", 0.5, 0.8333, 0.2312], ["N", 0.5, 0.3333, 0.2312], ["N", 0.6667, 0.6667, 0.2312], ["N", 0.8333, 1.0, 0.2312], ["N", 0.6667, 0.1667, 0.2312], ["N", 0.8333, 0.5, 0.2312], ["N", 0.0, 0.8333, 0.2312], ["N", 1.0, 0.3333, 0.2312], ["H", 0.3333, 1.0, 0.2526], ["H", 0.1667, 0.1667, 0.2526], ["H", 0.3333, 0.5, 0.2526], ["H", 0.5, 0.8333, 0.2526], ["H", 0.6667, 0.6667, 0.2526], ["H", 0.6667, 0.1667, 0.2526], ["H", 0.8333, 0.5, 0.2526], ["H", 0.0, 0.8333, 0.2526], ["H", 1.0, 0.3333, 0.2526], ["O", 0.0846, 0.346, 0.8175], ["O", 0.7873, 0.192, 0.9627], ["O", 0.3431, 0.9482, 0.7106], ["Be", 0.4462, 0.1729, 0.7783], ["Be", 0.6128, 0.2735, 0.6863], ["O", 0.6998, 0.0699, 0.9095], ["Ge", 0.1373, 0.1717, 0.7054], ["O", 0.2312, 0.1955, 0.6744], ["O", 0.1464, 0.3123, 0.6239], ["Ge", 0.6891, 0.9645, 0.8034], ["O", 0.4808, 0.1497, 0.6721], ["O", 0.1477, 0.7755, 0.6243], ["O", 0.8293, 0.9504, 0.7425], ["O", 0.8166, 0.68, 0.8681], ["O", 0.6036, 0.2291, 0.7233], ["O", 0.1249, 0.0401, 0.7282], ["O", 0.4405, 0.5589, 0.7565], ["Be", 0.6002, 0.9248, 0.6913], ["Be", 0.7137, 0.3962, 0.8979], ["Ge", 0.3488, 0.4171, 0.9392], ["Ge", 0.9156, 0.6358, 0.8106], ["Ge", 0.8457, 0.5907, 0.7449], ["O", 0.423, 0.8535, 0.9127], ["O", 0.2505, 0.3288, 0.7839], ["O", 0.1285, 0.4863, 0.764], ["O", 0.9455, 0.6162, 0.7758], ["Be", 0.7415, 0.5477, 0.8509], ["O", 0.0895, 0.0923, 0.8172], ["Ge", 0.2413, 0.4538, 0.8365], ["Be", 0.1623, 0.8222, 0.8389], ["Ge", 0.2646, 0.226, 0.8128], ["Ge", 0.805, 0.8234, 0.9511], ["O", 0.9668, 0.9566, 0.9619], ["Ge", 0.6535, 0.519, 0.6457], ["O", 0.2389, 0.7368, 0.6764], ["Ge", 0.3803, 0.8399, 0.9473], ["Ge", 0.4561, 0.6636, 0.7856], ["O", 0.0351, 0.0031, 0.6276], ["O", 0.6573, 0.3523, 0.963], ["Ge", 0.1875, 0.0771, 0.6464], ["Ge", 0.4514, 0.9461, 0.8444], ["O", 0.7909, 0.8048, 0.9151], ["O", 0.7815, 0.3291, 0.9162], ["Ge", 0.495, 0.04, 0.7328], ["Ge", 0.8302, 0.6793, 0.9031], ["Be", 0.5896, 0.3365, 0.7498], ["O", 0.5861, 0.9597, 0.7219], ["Ge", 0.5532, 0.7123, 0.6457], ["O", 0.8399, 0.17, 0.6254], ["O", 0.0047, 0.283, 0.9205], ["O", 0.7856, 0.6517, 0.9628], ["O", 0.4344, 0.0713, 0.8632], ["Be", 0.0829, 0.6666, 0.937], ["O", 0.6755, 0.4378, 0.6764], ["O", 0.6124, 0.2682, 0.7766], ["Be", 0.0365, 0.9376, 0.8068], ["Ge", 0.8507, 0.227, 0.9009], ["O", 0.6152, 0.3313, 0.6271], ["O", 0.9612, 0.1003, 0.6973], ["O", 0.6646, 0.833, 0.9639], ["Ge", 0.1013, 0.7484, 0.6585], ["Ge", 0.9673, 0.9111, 0.7436], ["O", 0.711, 0.085, 0.7743], ["O", 0.9851, 0.8925, 0.7782], ["O", 0.7854, 0.311, 0.6864], ["O", 0.6289, 0.7937, 0.7918], ["O", 0.7651, 0.2521, 0.8186], ["O", 0.7336, 0.4118, 0.8658], ["O", 0.2976, 0.1405, 0.9636], ["Be", 0.2513, 0.7801, 0.7087], ["Be", 0.0532, 0.5233, 0.7399], ["O", 0.0015, 0.7329, 0.9174], ["O", 0.6654, 0.8698, 0.6263], ["O", 0.5375, 0.9759, 0.8111], ["O", 0.9742, 0.5404, 0.8322], ["O", 0.9158, 0.7506, 0.7272], ["Be", 0.7831, 0.316, 0.7205], ["O", 0.4983, 0.0063, 0.9635], ["O", 0.2408, 0.0082, 0.9082], ["Be", 0.2449, 0.5819, 0.8942], ["O", 0.1907, 0.9416, 0.6681], ["O", 0.9973, 0.4696, 0.6255], ["O", 0.9569, 0.6223, 0.6749], ["O", 0.3065, 0.3372, 0.8419], ["O", 0.5506, 0.051, 0.6275], ["O", 0.6394, 0.6516, 0.667], ["O", 0.3469, 0.2952, 0.9163], ["Be", 0.2368, 0.6443, 0.7586], ["O", 0.0292, 0.5181, 0.9597], ["O", 0.2295, 0.5421, 0.8646], ["Ge", 0.8663, 0.1882, 0.6881], ["Be", 0.3897, 0.896, 0.7906], ["Ge", 0.11, 0.4476, 0.9361], ["Be", 0.6937, 0.2147, 0.7909], ["Be", 0.5634, 0.9427, 0.8958], ["O", 0.3772, 0.6788, 0.6306], ["O", 0.363, 0.1529, 0.8054], ["O", 0.1356, 0.5948, 0.9143], ["O", 0.0353, 0.8093, 0.8226], ["O", 0.7426, 0.5628, 0.8194], ["O", 0.2307, 0.3326, 0.7235], ["O", 0.1956, 0.3728, 0.9615], ["O", 0.0156, 0.3264, 0.6723], ["Ge", 0.0051, 0.3237, 0.6361], ["Be", 0.3003, 0.9967, 0.8785], ["O", 0.3793, 0.588, 0.817], ["O", 0.4155, 0.0147, 0.7662], ["O", 0.3653, 0.7531, 0.7752], ["O", 0.8519, 0.2191, 0.7259], ["O", 0.7167, 0.0443, 0.6725], ["Ge", 0.853, 0.1103, 0.7527], ["Be", 0.1217, 0.8523, 0.8999], ["O", 0.2018, 0.8062, 0.9568], ["O", 0.8401, 0.0349, 0.8213], ["O", 0.5464, 0.8964, 0.8649], ["O", 0.1738, 0.8525, 0.8705], ["O", 0.5176, 0.1778, 0.9213], ["Be", 0.1064, 0.3601, 0.7832], ["Be", 0.8334, 0.4735, 0.677], ["Ge", 0.3464, 0.3748, 0.7521], ["O", 0.8069, 0.6248, 0.6266], ["O", 0.9884, 0.2008, 0.7763], ["Be", 0.9848, 0.1553, 0.8106], ["O", 0.1793, 0.6726, 0.7315], ["O", 0.4226, 0.2712, 0.7519], ["O", 0.341, 0.1414, 0.6259], ["O", 0.2906, 0.5071, 0.9184], ["Be", 0.6669, 0.4956, 0.9492], ["O", 0.6696, 0.4943, 0.7438], ["Be", 0.3562, 0.7382, 0.6592], ["Ge", 0.8472, 0.3724, 0.8439], ["Ge", 0.6598, 0.2055, 0.9434], ["O", 0.5149, 0.5306, 0.6253], ["Be", 0.6869, 0.0395, 0.6387], ["O", 0.5028, 0.486, 0.9598], ["Be", 0.3458, 0.0234, 0.683], ["Ge", 0.3508, 0.1486, 0.9297], ["O", 0.8981, 0.4709, 0.7307], ["O", 0.4989, 0.7931, 0.6738], ["Be", 0.5076, 0.1708, 0.6389], ["O", 0.2972, 0.8532, 0.8227], ["O", 0.7014, 0.5095, 0.9161], ["O", 0.3645, 0.6912, 0.9636], ["O", 0.9079, 0.2921, 0.8677]]}, "definitions": "The barrier for holes is the channel's valence edge less the insulator's, and that for electrons is the insulator's conduction edge less the channel's. By our own rule, the glass's valence edge passes over one filled level for every 20 anions, which in oxides usually puts it 0.2 to 0.7 eV under the highest, and with nitrogen can put it further. Its conduction edge passes over up to as many empty levels that are spread over fewer than ten atoms.", "run_times": ["r²SCAN and HSE06 on the channel's crystal (4 atoms): 11 s on 16 vCPUs (Intel Xeon).", "melt, quench and vibrations of the glass with PET-MAD, 6 runs (125 atoms): 2,132 to 2,856 s each on 4 vCPUs (AMD EPYC).", "r²SCAN relaxation of the glass in the DFT code, 6 runs (125 atoms): 240 to 621 s each on 16 vCPUs (Intel Xeon).", "levels of the glass in the DFT code, once with HSE06 and twice with dielectric-dependent PBE0, 6 runs (125 atoms): 459 to 2,367 s each on 16 vCPUs (Intel Xeon).", "melt and quench of the insulator on the channel with PET-MAD, 10 runs (312 atoms): 1,367 to 1,935 s each on 16 vCPUs (AMD EPYC).", "r²SCAN relaxation of the stack in the DFT code, 10 runs (402 atoms): 409 to 1,261 s each on 16 vCPUs (Intel Xeon)."]}